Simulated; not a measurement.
{"film": "amorphous Sn–Zn oxide (Sn:Zn = 2:1)", "defect": "an oxygen vacancy", "series": "Oxygen vacancies in amorphous Sn–Zn oxide (Sn:Zn = 2:1), from site to site", "method": "Plane-wave PAW DFT in our DFT code, at the one k-point (¼, ¼, ¼) and at the film's own fixed lattice. r²SCAN found the structures, with the middle of a smooth cutoff at 330 eV in the searches and then at 540 eV. HSE06, DD-PBE0 and HISS are single points at those structures, at 510 eV. DD-PBE0 has 1/ε∞ = 0.261 of exact exchange, by the film's calculated ε∞, and HISS is a double range-separated hybrid. An even number of electrons was relaxed without spin, and then tested for a lower magnetic state in r²SCAN, but in the hybrids only at saddles with a narrow gap. \"HSE06, relaxed\" is no single point, but has each structure converged again in HSE06. At each charge DFT relaxed starting structures about the site, and for a full shell that stayed there a learned potential proposed more. The lowest form at the site was taken, which needn't be the lowest in the cell. Where hops were searched, it then settled, step by step, into any lower minimum that it reaches with its electrons kept, either over less than 0.2 eV or, if that minimum is no hop away, by a way no higher than its lowest hop. Values are for the settled form unless they say otherwise. A vacancy lies at that O site of the perfect film which is left over when all O are matched to those by the least movement, so it can move while trapped electrons stay on some of the same metals. An ionised one often settles at another site, and its main level then includes that move. Annealing, which wasn't done, would let an ionised one find lower sites and the glass close up further about it, and so raise its levels. Where no other start held two electrons, some moved metals or an O by 1 to 3 Å to make room for them, and how fast such a form arises is unknown. A formation energy has the Fermi level at the conduction edge, counts O from ½O₂ and H from ½H₂ at rest, and has Kumagai and Oba's correction for a charge's images. A level (q/q′) is the Fermi level at which those charges tie. Levels are counted from the same method's conduction edge in the perfect cell, with its atoms at rest, so a negative one is in the gap and a positive one in the band. That edge is at Γ, from a 2×2×2 mesh. Electrons that spread over more than a quarter of the atoms are the band's, and give no value. Atoms' shares and charges, lengths and harmonic wavenumbers are r²SCAN's. A free energy adds the ideal gas and three modes for each atom that comes or goes, and no other change in the film's vibrations or edges. To see whether the glass itself had relaxed, each full shell's form was undone, with any missing O put back in the best of up to 25 holes. A form one hop away wasn't, and may include such a gain. It's the end of one of the lowest few hops, and others may end lower. A metal counts as bonded to O and to H within 2.6 and 2.35 Å for Sn and 2.5 and 2.25 Å for Zn. A bond to O is broken or made if it passes that by 0.15 Å on both sides. Coordinates are in Å from the O, the vacant site, the H or the middle of two H.", "film's_making": "The film is modelled by 6 cubic and periodic cells of 152 atoms, with no surface and no hydrogen of their own. They're fully oxidised (Sn at +4, Zn at +2), so no cation dopes them, and they have no carriers. A learned potential cooled each from a melt, at 30 K/ps from 1,900 to 700 K, at no pressure. Its cations began mixed at random, and cells so small can't show whether they would separate. r²SCAN relaxed the cells to zero pressure, though a cube keeps a shear stress, mostly of 1 to 2 GPa, and aged them: it put a vacancy (neutral, and +2) or a proton at each O, or a hydride beside each metal atom, relaxed, undid that and relaxed again, and kept forms that were over 0.04 eV lower with no O–O or metal–metal bond. A wider search can still find lower ones. A sputtered or ALD film isn't made so, and its structure may differ.", "known_errors": "A random sample of defects was repeated, across some tens of amorphous oxides of In or Sn with various other cations. At the same structures, 34 r²SCAN levels differed in VASP by 0.03 eV, and 70 formation energies by 0.05 (root mean squares; 2 and 4% of the gap). From each method's conduction edge, 136 levels lay on average 0.53 eV higher in r²SCAN than in the RPA with G₀W₀'s edge, and 0.38 higher in HSE06 (20 and 14% of G₀W₀'s gap). DD-PBE0's and HISS's differed from the RPA's by 2 and 4% of it (root mean squares), though their gaps are 19 and 23% wider. None of those was a one-electron level, or that of a hydroxyl's own search. The following tests are of the same methods in amorphous In–Ga–Zn oxides, and not in this film. At 34 sites r²SCAN's search was repeated with twice the effort and another seed. Of their 60 forms, 49 kept their energy within 0.05 eV. Seven came out lower, by up to 0.4 eV (about 30% of r²SCAN's gap), and four higher, by up to 0.75. Forms in five compositions were relaxed again in cells eight times as large, in r²SCAN at the lower cutoff and with no new search. Some bare vacancies then gave their electrons to the band, and fell by 0.4 to 1.5 eV (30% of r²SCAN's gap or more), so the small cell can hold forms that a film wouldn't. They were all three neutral ones whose filled level lay within 0.3 eV of the conduction edge, three of 13 from there to 0.7, and seven of nine at +1 within 0.6, but none of 13 deeper forms. With electrons kept at the defect, 39 levels moved by 0.05 eV (root mean square; 4% of that gap), and 81 formation energies by 0.06, but 20 others, in which more than five atoms move over 0.5 Å, by 0.18 (15%). Where the ionised vacancy barely stays at its site, how far it settles depends on the search. ", "lab_check": "Nothing that this method gives for defects in this film has been checked against measurements. Against six measured amorphous oxides with Sn or Mg, HSE06's gaps were on average 31% too narrow, and HISS's and DD-PBE0's 12 and 15% off (root mean squares). What follows is of the same method in oxides of In, Ga and Zn alone. We found no measured thermodynamic level or formation energy of this defect in an amorphous film, so those and their trends with composition are unchecked. In crystalline ZnO, each method makes the vacancy deep, with no stable +1 charge, as is observed. Its filled level's depth there was 32% (1.0 eV) less than its absorption peak's energy in HSE06, which misses our bar of 0.8 eV, and 9 to 11% less in DD-PBE0 and HISS. With no bar set, 53 neutral vacancies' filled levels in amorphous InGaZnO₄ were compared with the mean optical depths of states in two sorts of transistor, which were put down to vacancies only by comparison with DFT. On average HSE06's were 17 and 31% too shallow, DD-PBE0's 36 and 13% too deep, and HISS's within 15%. HSE06's gap of amorphous InGaZnO₄ is 21% under measured ones, and DD-PBE0's and HISS's are 8 to 9% over.", "cell": {"atoms": "Sn38 Zn19 O95", "side_Å": 12.41, "film's_density_g/cm³": 6.33}, "site": "cell 3, site 117 (Sn3), an O that was chosen at random, apart from its cell's others", "that_O_in_the_perfect_film": {"its_metals_(and_how_many_O_each_has)": "Sn at 2.06 Å (6 O), Sn at 2.11 Å (6 O), Sn at 2.16 Å (6 O)", "Bader_charge_e": -1.32, "electron's_potential_energy_over_the_mean_at_O_eV": 0.16, "atoms_within_3.5_Å_xyz": "O 0.00 0.00 0.00; Sn 0.43 -0.90 1.80; Sn -0.79 1.95 0.02; Sn 1.21 0.32 -1.76; O 1.08 2.23 -0.91; O 2.73 -0.03 -0.57; O 0.81 -1.66 -2.13; O 0.00 -2.70 0.85; O -1.64 1.44 -1.80; O -1.26 -0.22 2.62; O -2.07 -1.46 -1.48; O -0.20 2.31 1.86; O 1.74 0.63 2.37; O -2.70 1.34 0.50; Sn -0.59 -2.76 -1.18; Sn -3.08 0.12 -1.09; O 2.39 -1.83 1.67"}, "cell's_gap_eV": {"r²SCAN": 1.11, "HSE06": 2.18, "DD-PBE0": 2.99, "HISS": 3.16, "HSE06, relaxed": 2.26}, "calculated_static_permittivity_in_the_correction": 14.4, "charges": [{"charge": "+2", "starting_structures": "29, of which 4 went to another place or bonding", "has_settled_at_another_O_site": {"its_metals_(and_how_many_O_each_has)": "Sn at 1.95 Å (6 O), Sn at 1.96 Å (6 O), Zn at 1.99 Å (5 O)", "Bader_charge_e": -1.31, "electron's_potential_energy_over_the_mean_at_O_eV": 0.57}, "from_the_chosen_site_Å": 2.79, "film's_change": {"furthest_move": "O by 1.58 Å", "move_over_0.5_Å": "5 O, 3 Sn and 4 Zn", "bonds_broken": "2 Sn–O and 4 Zn–O", "bonds_made": "6 Sn–O and 4 Zn–O"}, "atoms_within_3.5_Å_xyz": "O -1.39 -0.30 0.74; Sn 0.44 0.06 1.72; O 2.04 -0.41 0.63; Zn 1.76 -0.45 -1.24; O 0.35 -0.27 -2.52; Sn -2.46 0.28 -0.89; O 0.59 2.08 1.56; O 0.75 -2.50 -1.10; O -1.99 -1.60 -1.52; O -2.03 2.20 -0.12; O -0.28 -1.93 2.37; O -1.05 0.72 3.04; Zn -1.30 2.62 1.80; Zn -0.40 -3.34 0.75", "formation_energy_eV": {"r²SCAN": 2.04, "HSE06": 2.24, "DD-PBE0": 2.98, "HISS": 3.53, "HSE06, relaxed": 2.4}, "of_which_the_images'_correction_in_r²SCAN_eV": 0.34, "a_lower_form_one_hop_away": {"hop": "the vacancy moves", "barrier_in_r²SCAN_eV": 0.98, "formation_energy_eV": {"r²SCAN": 1.98, "HSE06": 2.22, "DD-PBE0": 2.95, "HISS": 3.45, "HSE06, relaxed": 2.36}}, "formation_energy_at_the_chosen_site,_before_it_settles_eV": {"r²SCAN": 2.15, "HSE06": 2.3, "DD-PBE0": 3.03, "HISS": 3.47, "HSE06, relaxed": 2.45}}, {"charge": "+1", "starting_structures": "5, of which 5 gave electrons to the conduction band", "no_form": "r²SCAN found none here, and the hybrids weren't tried."}, {"charge": "0", "starting_structures": "37, of which 13 gave electrons to the conduction band", "trapped_electrons": {"of_the_highest_filled_level": "Sn with 5 O has 17% (and gains 0.59 e), Sn with 5 O has 14% (and gains 0.59 e)", "closest_of_those_metals": "Sn–Sn at 2.99 Å, against 3.85 in the perfect film"}, "film's_change": {"furthest_move": "Sn by 0.95 Å", "move_over_0.5_Å": "3 Sn, 6 O and 3 Zn", "bonds_broken": "4 Sn–O and 4 Zn–O", "bonds_made": "4 Sn–O and 5 Zn–O"}, "atoms_within_3.5_Å_xyz": "Sn 0.58 0.19 -1.08; Sn 0.30 -0.83 1.72; O -1.56 -1.04 -0.93; O 0.72 2.30 -0.49; O 2.59 0.26 -0.77; O -1.62 1.50 -1.60; O 0.86 -1.73 -1.94; O -0.01 -2.75 0.88; O 1.65 0.72 2.32; O -1.38 -0.19 2.64; O -0.53 2.39 1.80; Sn -1.35 2.76 0.03; Sn -0.61 -2.86 -1.10; O 0.68 0.99 -2.95; Sn -3.13 0.18 -0.88; Zn 1.51 2.74 1.31; O -2.96 1.58 0.57; O 2.42 -1.80 1.59; Sn 3.29 0.13 1.11", "trapped_electrons'_Kohn–Sham_level_eV": {"r²SCAN": -0.57, "HSE06": -1.15, "DD-PBE0": -1.89, "HISS": -1.73, "HSE06, relaxed": -1.34}, "formation_energy_eV": {"r²SCAN": 3.32, "HSE06": 3.23, "DD-PBE0": 3.29, "HISS": 3.97, "HSE06, relaxed": 3.24}}], "level_(+2/0)_from_the_conduction_edge_eV": {"r²SCAN": 0.64, "HSE06": 0.49, "DD-PBE0": 0.15, "HISS": 0.22, "HSE06, relaxed": 0.42}, "that_level_with_the_lower_forms_one_hop_away_eV": {"r²SCAN": 0.67, "HSE06": 0.5, "DD-PBE0": 0.17, "HISS": 0.26, "HSE06, relaxed": 0.44}, "stable_charge_at_the_conduction_edge,_before_any_hop": {"r²SCAN": "+2", "HSE06": "+2", "DD-PBE0": "+2", "HISS": "+2", "HSE06, relaxed": "+2"}, "those_methods_agree_on_it": true, "levels_with_every_charge_at_the_chosen_site_eV": {"(+2/0)": {"r²SCAN": 0.58, "HSE06": 0.47, "DD-PBE0": 0.13, "HISS": 0.25, "HSE06, relaxed": 0.39}}, "note_on_the_runs": "A run of rough relaxations has up to four, with the time of all and the steps of the longest.", "run_times": ["rough r²SCAN relaxations of a search, in our DFT code, 39 runs (151 to 152 atoms): 80 to 973 s each on 4 vCPUs (AMD EPYC, AMD EPYC 9755, Intel Xeon).", "relaxations with a learned potential, and not DFT, 2 runs (151 atoms): 5 to 7 s each on one shared H100.", "r²SCAN relaxation and single point, in our DFT code, 4 runs (151 to 152 atoms): 134 to 209 s each on 8 vCPUs (AMD EPYC, AMD EPYC 9755).", "single points in HSE06, DD-PBE0, HISS, with the search for lower states, in our DFT code, 3 runs (151 atoms): 538 to 994 s each on 16 vCPUs (AMD EPYC, AMD EPYC 9755).", "HSE06 relaxation and single point, in our DFT code, 3 runs (151 atoms): 351 to 760 s each on 16 vCPUs (AMD EPYC, AMD EPYC 9755, Intel Xeon).", "the molecule O₂ in each method, in our DFT code (2 atoms): 289 s on 8 vCPUs (AMD EPYC 9755).", "r²SCAN force constants by finite differences, in our DFT code (152 atoms): 183 s on 8 vCPUs (AMD EPYC).", "single points in HSE06, DD-PBE0, HISS, with the search for lower states, in our DFT code (152 atoms): 35 s on one H100.", "HSE06 relaxation and single point, in our DFT code (152 atoms): 20 s on one H100.", "single points in r²SCAN, HSE06, DD-PBE0, HISS, with the search for lower states, in our DFT code (152 atoms): 100 s on one H100.", "single points in HSE06, with the search for lower states, in our DFT code (152 atoms): 34 s on one H100."]}